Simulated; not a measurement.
{"formula": "Rh2GeAs", "space_group": "P2_1/m", "property": "orbital make-up of the electronic states", "method": {"name": "r²SCAN, with Löwdin's projections of the states", "program": "our DFT code", "known_error": "In our tests on 61 crystals, our DFT code and VASP agreed within 0.05 eV on a centre and 1 point on a share nine times in ten, but another choice of orbitals often changes a share by 10 to 60% of itself, and typically moves a centre by 0.1 eV, or by 0.3 for an early metal's d and 0.7 for a metal's p."}, "notes": ["Our DFT code projects the states on free atoms' orbitals, made orthogonal by Löwdin's method, and our own script averages over energy, so counts and shares are approximate.", "A shell's centre is the mean energy of the middle 80% of its filled states, over all its element's atoms, and its marks are the means around their 10% and 90% points. Its count includes its share of the bonds, so a formally empty shell has one too.", "Energies are from the Fermi level, and states are counted down to −12 eV, or −17 for Ge 4s, Ge 4p, As 4s and As 4p. A shell may have gaps between its marks, so its centre is a mean and needn't be a level. Weight in a distant band can pull a mark far out, and the centre too.", "Densities of states are of both spins, and are converged to about 5%, except beside narrow peaks and in dips. Those at the Fermi level are averaged over about 0.1 eV, so beside a steep edge they take in its tail.", "The rest of the states lies in shells that aren't named, such as most elements' outer s, or in no orbital, as between the atoms. Most metals' empty p shells aren't projected on, so their neighbours' counts and shares take in part of that weight."], "values": {"filled_shells": {"Rh 4d": {"electrons_per_atom": 8.3, "centre_eV": -3.06, "lower_mark_eV": -5.5, "upper_mark_eV": -1.2}, "Ge 4s": {"electrons_per_atom": 1.4, "centre_eV": -9.26, "lower_mark_eV": -10.8, "upper_mark_eV": -4.6}, "Ge 4p": {"electrons_per_atom": 2.6, "centre_eV": -3.91, "lower_mark_eV": -7.4, "upper_mark_eV": -1.1}, "As 4s": {"electrons_per_atom": 1.6, "centre_eV": -12.1, "lower_mark_eV": -13.5, "upper_mark_eV": -6.5}, "As 4p": {"electrons_per_atom": 3.3, "centre_eV": -4.72, "lower_mark_eV": -6.9, "upper_mark_eV": -1.5}}, "states_at_the_fermi_level_per_eV_per_atom": 0.17, "mean_states_per_eV_per_atom_in_ranges_from_the_fermi_level": {"−1.5 to 0 eV": 0.57, "−0.3 to 0 eV": 0.17, "0 to 0.3 eV": 0.18, "0 to 1.5 eV": 0.37}, "shares_at_the_fermi_level_percent": {"Rh 4d": 54, "As 4p": 20, "Ge 4p": 14, "As 4s": 5, "Ge 4s": 2, "the rest": 5}, "states_at_the_fermi_level_per_eV_per_atom_of_its_element": {"Rh 4d": 0.18, "Ge 4s": 0.016, "Ge 4p": 0.096, "As 4s": 0.032, "As 4p": 0.14}}, "structure": {"cell": {"a": 5.55, "b": 3.572, "c": 6.191, "beta": 90.26}, "sites": [["Rh", "2e", -0.0016, 0.25, 0.2972], ["Rh", "2e", 0.4997, 0.25, 0.1982], ["Ge", "2e", 0.6884, 0.25, 0.5786], ["As", "2e", 0.1954, 0.25, 0.9155]], "relaxed_in": "r²SCAN", "starting_structure": "a calculated one from the Open Quantum Materials Database"}, "ground_state": {"method": "r²SCAN", "program": "our DFT code", "energy_above_hull_meV_per_atom": 9, "magnetic_order": "none"}, "notes_on_the_results": {"notes": ["Within 1.5 eV of the Fermi level the density of states, per eV and atom and averaged over about 0.1 eV, is highest (1.34) at the lower end of that range. Within 1.5 eV of the Fermi level it is lowest (0.17) at the Fermi level.", "The remaining notes are on the crystal's structure and ground state.", "The crystal lies 9 meV per atom above another structure of this formula, one from OQMD in space group Pmc2_1."]}, "run_times": {"this_property": ["Our DFT code, r²SCAN single point with density of states (8 atoms, 420 k-points, 2,376-point k-mesh for the density of states): 68 s on 16 vCPUs (Intel Xeon)."]}}